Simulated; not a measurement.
{"formula": "AgNbS3", "space_group": "Cmcm", "property": "lattice thermal conductivity", "of": {"temperature_K": 300}, "method": {"name": "the phonons' Boltzmann equation with three-phonon, four-phonon and isotope scattering but none by electrons, and wave-like tunnelling between branches, on forces from r²SCAN", "program": "The DFT code, phono3py 4.13 and FourPhonon 1.3, with our own scripts for the force constants", "known_error": "In our test of r²SCAN near 300 K on 7 crystals with such strongly damped phonons, it was typically a factor of 1.4 from the measured value, and mostly too low. None of those was a metal or a magnet, or held hydrogen."}, "notes": ["The crystal is taken as perfectly ordered, and any mixing of its elements on one kind of site, as in a solid solution, would usually lower the conductivity, and greatly if their masses differ widely.", "The conductivity is a mean over directions, for the perfect lattice as it is at 0 K, whether or not that survives to this temperature.", "The force constants were fitted to the forces in 128 randomly displaced supercells, without the long-range forces of Born charges, which need a gap.", "In r²SCAN the crystal has no gap, or one of under 0.1 eV. Heat that electrons carry, which is most of a good metal's, is left out, and so is their scattering of phonons. In our test, InAs, InSb and black phosphorus, whose calculated gaps are under 0.1 eV, came within 13% of their measured conductivities. Cu, TiC and θ-TaN came within 15% of the lattice's part in published calculations that have that scattering, but W was 4 times as high. Al was about 2 to 3.5 times as high as published even without it. TiN, HfN, TaC and NbC, which were checked for their high values, were 4 to 9 times as high as published lattice parts.", "The strongest bonds set the cubic forces' share, which says little of a loosely held atom.", "The carriers' medians are weighted by the heat that each mode carries, and that of the free path needn't be the product of the other two. These medians follow whichever modes still carry the heat, so more scattering can raise them.", "The carriers' speed along a direction is only its part that way, and the figures that name no direction are of the mean.", "Branches are counted from the lowest at each wavevector.", "The phonons' mesh has 1,190 wavevectors, and a listed mode's share of the heat is that of all its equivalent wavevectors together. The modes nearest Γ also stand for the longer waves that the mesh misses, so their shares, and those of the lowest frequencies, depend on the mesh. The four-phonon rates are sampled at random, so the lifetime and share of a mode that is scattered mostly that way can be far off.", "Tunnelling between branches is in the conductivity, and is left out of the shares of the heat and of the medians.", "An element's sites are numbered in the order in which the structure lists them.", "The heat capacity and the diffusivity too are the vibrations' alone.", "The supercells' electrons are smeared by 0.2 eV, which weakens any anomaly that comes from the Fermi surface.", "Wavevectors q are in the reciprocal axes of the conventional cell. After ≡ comes the shortest equivalent one.", "The remaining notes are on the crystal's structure and ground state.", "r²SCAN puts Cu's and Ag's filled d levels too high, so such a compound's gap is typically 0.6 to 1.1 eV too narrow, and can close."], "caution": "Some of these results are doubtful; see the notes after them.", "structure": {"cell": {"a": 3.393, "b": 14.121, "c": 7.798}, "sites": [["Ag", "4a", 0, 0, 0], ["Nb", "4c", 0, 0.2629, 0.25], ["S", "4c", 0, 0.8977, 0.25], ["S", "8f", 0, 0.3269, 0.5703]], "relaxed_in": "r²SCAN", "starting_structure": "a calculated one from the Open Quantum Materials Database"}, "values": {"conductivity_W_per_m_K": 4.8, "conductivity_by_axis_W_per_m_K": {"a": 6.3, "b": 1.5, "c": 6.7}, "isotopically_pure_conductivity_W_per_m_K": 4.9, "conductivity_in_100_nm_grains_W_per_m_K": 4.2, "conductivity_by_axis_within_one_100_nm_grain_W_per_m_K": {"a": 5.5, "b": 1.0, "c": 5.9}, "frequency_below_which_heat_is_carried_in_100_nm_grains_cm-1": {"50%": 134, "90%": 247}, "percent_of_heat_by_the_lowest_three_branches_in_100_nm_grains": 5, "lattice_thermal_diffusivity_mm2_per_s": 2.4, "isochoric_heat_capacity_MJ_per_m3_K": 1.99, "heat_carriers": {"median_free_path_nm": 10, "median_speed_km_per_s": 2.4, "median_lifetime_ps": 4.1, "percent_of_heat_capacity_that_carries_half_the_heat": 6.3}, "heat_carriers_along_the_best_direction": {"median_speed_km_per_s": 2.1, "median_lifetime_ps": 3.8, "percent_of_heat_capacity_that_carries_half_the_heat": 4.5}, "heat_carriers_along_the_worst_direction": {"median_speed_km_per_s": 1.6, "median_lifetime_ps": 8.8, "percent_of_heat_capacity_that_carries_half_the_heat": 0.3}, "frequency_below_which_heat_is_carried_cm-1": {"50%": 125, "90%": 239}, "percent_of_heat_by_frequency_cm-1": {"0 to 50": 12, "50 to 100": 25, "100 to 150": 26, "150 to 200": 18, "200 to 250": 11, "250 to 300": 5, "over 300": 3}, "percent_of_heat_by_branch": {"1": 4, "2": 2, "3": 2, "4": 1, "5": 6, "6": 13, "7 to 30": 70}, "modes_that_carry_the_most_heat": [{"branch": 3, "at": "q = (0, 1/5, 0)", "equivalent_wavevectors": 2, "frequency_cm-1": 21, "speed_km_per_s": 4.4, "lifetime_ps": 54, "percent_of_heat": 1.2}, {"branch": 1, "at": "q = (1/17, 1/5, 0)", "equivalent_wavevectors": 4, "frequency_cm-1": 19, "speed_km_per_s": 2.4, "lifetime_ps": 72, "percent_of_heat": 1.0}, {"branch": 2, "at": "q = (0, 1/5, 0)", "equivalent_wavevectors": 2, "frequency_cm-1": 14, "speed_km_per_s": 3.0, "lifetime_ps": 94, "percent_of_heat": 1.0}, {"branch": 1, "at": "q = (0, 1/5, 1/7)", "equivalent_wavevectors": 4, "frequency_cm-1": 19, "speed_km_per_s": 2.2, "lifetime_ps": 60, "percent_of_heat": 0.7}, {"branch": 2, "at": "q = (0, 0, 1/7)", "equivalent_wavevectors": 2, "frequency_cm-1": 18, "speed_km_per_s": 2.9, "lifetime_ps": 50, "percent_of_heat": 0.7}, {"branch": 1, "at": "q = (0, 0, 1/7)", "equivalent_wavevectors": 2, "frequency_cm-1": 18, "speed_km_per_s": 2.3, "lifetime_ps": 65, "percent_of_heat": 0.6}, {"branch": 7, "at": "q = (1/17, 2/5, 1/7)", "equivalent_wavevectors": 8, "frequency_cm-1": 69, "speed_km_per_s": 4.3, "lifetime_ps": 8.2, "percent_of_heat": 0.6}, {"branch": 5, "at": "q = (1/17, 3/5, 1/7)", "equivalent_wavevectors": 8, "frequency_cm-1": 50, "speed_km_per_s": 3.7, "lifetime_ps": 12, "percent_of_heat": 0.6}], "heat_capacity_weighted_anharmonic_linewidth_percent_of_frequency": 4.5, "that_linewidth_without_four_phonon_scattering_percent": 0.9, "cubic_forces_at_classical_thermal_displacements_percent_of_harmonic": 15, "four_phonon_percent_of_heat_carrying_phonons_scattering": 25, "tunnelling_percent_of_conductivity": 4}, "ground_state": {"method": "r²SCAN", "program": "dft", "energy_above_hull_meV_per_atom": 2, "magnetic_order": "none"}, "notes_on_the_results": {"notes": ["The conductivity would be 63% higher without four-phonon scattering, and unchanged in the relaxation-time approximation. The rise without four-phonon scattering is more than those collisions' share suggests, partly since it rests on modes with little other scattering, which are sampled coarsely.", "Our own correction for the longest sound waves, which phono3py's mesh samples poorly, gives 3% of the conductivity.", "The grains' walls are taken to scatter every phonon. The conductivity in grains includes 0.18 W/(m K) of tunnelling, which was calculated again with the walls' scattering added to the modes' widths. The values by axis within one grain include tunnelling.", "Tunnelling isn't calculated again for the mean values without four-phonon scattering and with one isotope of each element, but is held at 0.18 W/(m K).", "By the fitted force constants, the lowest optical mode at Γ is 29 cm⁻¹, moving the atoms mostly along a, with 100% of its kinetic energy on Ag; and the lowest mode of the waves that double the cell, at the zone-boundary point q = (1, 0, 0) ≡ (0, 1, 0), is 26 cm⁻¹, moving the atoms mostly along a, with 50% of its kinetic energy on S (34% on S2 and 16% on S1) and 50% on Nb. Under 40 cm⁻¹ the fit can be off by tens of cm⁻¹, and can hide a weak instability. A mode can be low because its atoms are heavy, so these shares needn't show which atom is held most loosely.", "At 300 K its phonons are strongly damped. Heat then also shifts their frequencies, which is left out, and can change the value by a third or more.", "A separate calculation of its harmonic spectrum, by frozen waves, found no imaginary mode at its own wavevectors."]}, "run_times": {"this_property": ["Drawing of randomly displaced supercells: 2 s on 4 vCPUs (AMD EPYC).", "r²SCAN single point, 132 runs: from 8 s (40 atoms, 24 k-points) to 43 s (50 atoms, 36 k-points) on 16 vCPUs, summing to 43 min.", "phono3py and FourPhonon, phonon Boltzmann transport with three-phonon scattering and randomly sampled four-phonon processes, after a fit of force constants to given forces (10 atoms, 1,190 three-phonon q-points): 4.3 min on 16 vCPUs (Intel Xeon).", "Together these used 13 vCPU-hours."]}}